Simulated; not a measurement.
{"formula": "Rb2KPdF6", "space_group": "I4/m", "property": "a calculation that gave no result", "of": {"calculation": "magnetocrystalline anisotropy", "settings": {"functional": "r2SCAN", "self-consistent": false}}, "method": {"name": "magnetocrystalline anisotropy, for the crystal as relaxed in r²SCAN", "program": "dft"}, "notes": ["The remaining notes are on the crystal's structure and ground state.", "r²SCAN can choose the wrong magnetic order, or give one to a crystal that really has none."], "caution": "The crystal's structure or ground state is in some doubt; see the notes after the results.", "structure": {"cell": {"a": 6.156, "c": 9.451}, "sites": [["Rb", "4d", 0, 0.5, 0.25], ["K", "2a", 0, 0, 0], ["Pd", "2b", 0, 0, 0.5], ["F", "4e", 0, 0, 0.2681], ["F", "8h", 0.2213, 0.3458, 0]], "relaxed_in": "r²SCAN", "starting_structure": "a calculated one from the Alexandria database"}, "ground_state": {"method": "r²SCAN", "program": "dft", "energy_above_hull_meV_per_atom": 0, "magnetic_order": "antiferromagnetic"}, "notes_on_the_results": {"notes": ["The anisotropy is not settled, since second variation couldn't be solved, and self-consistent runs alone aren't made for an order of so low a symmetry. The finest k-mesh has 32 points, with a smearing of 0.05 eV.", "The remaining notes are on the crystal's structure and ground state.", "Without a U, the gap in r²SCAN of a compound with moments on an open d shell can be several times too narrow."]}, "run_times": {"this_calculation": ["r²SCAN single point with force-theorem magnetic anisotropy, stopped by an error (20 atoms, 32 k-points, spin-polarised): 49 s on 16 vCPUs (Intel Xeon).", "r²SCAN single point (20 atoms, 32 k-points, spin-polarised): 14 s on 16 vCPUs (Intel Xeon).", "pymatgen, Ewald sums of magnetic dipoles: 2 s on 4 vCPUs (AMD EPYC).", "Together these used 17 vCPU-minutes."]}}